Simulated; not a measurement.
{"formula": "Ag7In4Ga", "space_group": "C2/m", "property": "orbital make-up of the electronic states", "method": {"name": "r²SCAN, with Löwdin's projections of the states", "program": "our DFT code", "known_error": "In our tests on 61 crystals, our DFT code and VASP agreed within 0.05 eV on a centre and 1 point on a share nine times in ten, but another choice of orbitals often changes a share by 10 to 60% of itself, and typically moves a centre by 0.1 eV, or by 0.3 for an early metal's d and 0.7 for a metal's p."}, "notes": ["Our DFT code projects the states on free atoms' orbitals, made orthogonal by Löwdin's method, and our own script averages over energy, so counts and shares are approximate.", "A shell's centre is the mean energy of the middle 80% of its filled states, over all its element's atoms, and its marks are the means around their 10% and 90% points. Its count includes its share of the bonds, so a formally empty shell has one too.", "Energies are from the Fermi level, and states are counted down to −12 eV, or −17 for In 5s, In 5p, Ga 4s and Ga 4p. A shell may have gaps between its marks, so its centre is a mean and needn't be a level. Weight in a distant band can pull a mark far out, and the centre too.", "Densities of states are of both spins, and are converged to about 5%, except beside narrow peaks and in dips. Those at the Fermi level are averaged over about 0.1 eV, so beside a steep edge they take in its tail.", "The rest of the states lies in shells that aren't named, such as most elements' outer s, or in no orbital, as between the atoms. Most metals' empty p shells aren't projected on, so their neighbours' counts and shares take in part of that weight.", "These states are calculated without spin–orbit coupling, which would split In 5p."], "structure": {"cell": {"a": 18.973, "b": 4.641, "c": 5.48, "beta": 102.28}, "sites": [["Ag", "2a", 0, 0, 0], ["Ag", "4i", 0.2152, 0, 0.8742], ["Ag", "4i", 0.2934, 0, 0.4447], ["Ag", "4i", 0.4537, 0, 0.6797], ["In", "4i", 0.1432, 0, 0.2977], ["In", "4i", 0.3872, 0, 0.1131], ["Ga", "2c", 0, 0, 0.5]], "relaxed_in": "r²SCAN", "starting_structure": "a calculated one from the Alexandria database"}, "values": {"filled_shells": {"Ag 4d": {"electrons_per_atom": 9.8, "centre_eV": -5.31, "lower_mark_eV": -6.4, "upper_mark_eV": -4.2}, "In 5s": {"electrons_per_atom": 1.3, "centre_eV": -5.65, "lower_mark_eV": -8.5, "upper_mark_eV": -1.2}, "In 5p": {"electrons_per_atom": 2.3, "centre_eV": -3.39, "lower_mark_eV": -7.2, "upper_mark_eV": -0.6}, "Ga 4s": {"electrons_per_atom": 1.4, "centre_eV": -6.37, "lower_mark_eV": -9.2, "upper_mark_eV": -1.6}, "Ga 4p": {"electrons_per_atom": 2.2, "centre_eV": -3.64, "lower_mark_eV": -7.4, "upper_mark_eV": -0.6}}, "states_at_the_fermi_level_per_eV_per_atom": 0.24, "mean_states_per_eV_per_atom_in_ranges_from_the_fermi_level": {"−1.5 to 0 eV": 0.3, "−0.3 to 0 eV": 0.24, "0 to 0.3 eV": 0.23, "0 to 1.5 eV": 0.29}, "shares_at_the_fermi_level_percent": {"In 5p": 45, "In 5s": 14, "Ga 4p": 11, "Ag 4d": 10, "Ga 4s": 4, "the rest": 16}, "states_at_the_fermi_level_per_eV_per_atom_of_its_element": {"Ag 4d": 0.04, "In 5s": 0.099, "In 5p": 0.32, "Ga 4s": 0.1, "Ga 4p": 0.32}}, "ground_state": {"method": "r²SCAN", "program": "our DFT code", "energy_above_hull_meV_per_atom": 45, "magnetic_order": "none"}, "notes_on_the_results": {"notes": ["Within 1.5 eV of the Fermi level the density of states, per eV and atom and averaged over about 0.1 eV, is highest (0.34) at −0.95 eV. Within 1.5 eV of the Fermi level it is lowest (0.23) at +0.15 eV."]}, "run_times": {"this_property": ["Our DFT code, r²SCAN single point with density of states (12 atoms, 448 k-points, 2,700-point k-mesh for the density of states): 3.1 min on 16 vCPUs (Intel Xeon)."]}}